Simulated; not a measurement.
{"formula": "CeGd2TaO7", "space_group": "Cmcm", "property": "magnetic ordering temperature, exchange couplings and magnons", "method": {"name": "r²SCAN+U (U = 1 eV on Ce) fit to collinear orders' energies, with a classical Monte Carlo", "program": "The DFT code and UppASD 6.0.2", "known_error": "Our tests had too few crystals with such spins to give its error."}, "notes": ["These values belong to the calculated collinear order, which may well not be the real one, and another order would have others.", "The couplings are from the energies of collinear orders, with the relaxed crystal held. 24 runs were made, in cells of up to 44 atoms. The k-meshes have 16 to 36 points.", "The Curie–Weiss temperature is much rougher than an ordering temperature, and can have the wrong sign where couplings compete.", "The model leaves out the spins' dipolar energy, which matters where they order at a few kelvin.", "With a U the couplings and magnons may still be too strong. Classical spins order too low, which can hide that in the temperature.", "The remaining notes are on the crystal's structure and ground state.", "In our tests on UO₂, CeO₂ and CeF₃, the gap in r²SCAN+U was about 1 to 3 eV too narrow (against the measured gaps in Chen and Kaltsoyannis, J. Phys. Chem. C 126, 11426, 2022; Lukens et al., Chemical Science, 2023; and Itoh et al., Journal of Luminescence, 2009).", "With spin–orbit coupling a gap in r²SCAN+U is usually too narrow, so it needn't be nearer the real one than the gap without.", "r²SCAN+U can choose the wrong magnetic order, or give one to a crystal that really has none."], "caution": "The crystal's structure or ground state is in some doubt; see the notes after the results.", "structure": {"cell": {"a": 7.586, "b": 10.665, "c": 7.619}, "sites": [["Ce", "4a", 0, 0, 0], ["Gd", "8g", 0.233, 0.2669, 0.25], ["Ta", "4b", 0, 0.5, 0], ["O", "4c", 0, 0.1407, 0.25], ["O", "4c", 0, 0.4397, 0.25], ["O", "4c", 0, 0.8662, 0.25], ["O", "16h", 0.1912, 0.3754, 0.5315]], "relaxed_in": "r²SCAN+U (U = 1 eV on Ce)", "starting_structure": "a guess, made by putting other elements into another crystal's structure, and relaxing or resizing it with learned potentials"}, "values": {"neel_temperature_K": null}, "ground_state": {"method": "r²SCAN+U", "program": "dft", "energy_above_hull_meV_per_atom": 0, "magnetic_order": "antiferromagnetic", "kind_of_order_is_decided_in_this_method": false}, "notes_on_the_results": {"notes": ["Because of the f moments of Ce, none of the figures below is given as a value.", "They are fitted to E = −Σ J e·e over pairs of unit vectors, so a positive J favours parallel spins. There are 16 couplings, out to 6.8 Å, which take in those of longer bonds. Of the couplings, 8 are too small to tell from none, and taken as none. The fit misses the energies by 0.02 meV per spin, where those energies span 1.4 meV per spin. With only 7 of the couplings it misses by 0.03, so the others may be standing in for something else, and the results are rough. The spins are Ce 1.0 and Gd 7.0 μB, by the orders' net moments. Spin–orbit coupling is left out, and the functional describes the f moments of Ce badly, so what follows may be far from the truth.", "The chief couplings in meV, each with the first atom's number of such neighbours and how their spins lie: Gd–Gd −0.57 (1 at 3.54 Å, opposed), −0.39 (2 at 3.84 Å, opposed), −0.06 (1 at 4.05 Å, opposed), −0.02 (2 at 5.34 Å, opposed), −0.01 (4 at 5.39 Å, parallel); Ce–Gd −0.04 (4 at 3.73 Å, half opposed), −0.09 (4 at 3.85 Å, half opposed); Ce–Ce −0.25 (2 at 3.81 Å, opposed).", "All of one atom's couplings add up to: Ce +0.50, Gd +1.42 meV. In such a sum each counts as positive where it favours this order. In the model, parallel spins lie 1.3 meV per spin above this order, with the structure held.", "In the model this order is stable against every small turn, so no spiral, canting or other order lies lower.", "In a classical Monte Carlo (UppASD) it orders at 2.9 K, against 5.5 K in mean field. The Curie–Weiss temperature is −6.1 K for these classical spins.", "Magnons, by UppASD's linear spin-wave theory without anisotropy: their band is 1.0 meV wide, and the lowest branch's long waves travel at up to 0.17 km/s. Another branch, with little or no gap, reaches 0.54 km/s, by the same theory in our own scripts. The second is taken as the magnons' speed.", "With the same couplings, quantum spins that all had one S would have mean-field and Curie–Weiss temperatures (S + 1)/S times as large as these classical ones. But the model's moments differ in size, and if the real spins do too, no such factor holds.", "The remaining notes are on the crystal's structure and ground state.", "The magnetic order is undecided, since the lowest states are too close to rank with confidence."]}, "run_times": {"this_property": ["r²SCAN+U single point, 4 runs (22 atoms, 36 k-points, spin-polarised): 2.3 to 4.9 min each on 4 vCPUs (Intel Xeon), summing to 15 min.", "r²SCAN+U single point, 20 runs (spin-polarised): from 29 s (44 atoms, 3×3×3 k-mesh) to 5.0 min (44 atoms, 16 k-points) on 16 vCPUs, summing to 32 min.", "UppASD, classical Heisenberg Monte Carlo temperature scan with the model's ground state and spin waves (6 spins and 38 couplings per cell, supercells of some thousands of spins): 15 s on 16 vCPUs (AMD EPYC).", "Together these used 9.6 vCPU-hours."]}}